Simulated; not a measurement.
{"formula": "FeHC5O4", "space_group": "C2/m", "property": "band gap", "method": {"name": "HSE06, without phonons or spin–orbit coupling", "program": "dft", "known_error": "In our tests on 44 magnetic insulators of 3d metals, HSE06 missed the measured gap, mostly an edge of absorption, by 0.7 eV on average, and was usually too wide."}, "notes": ["HSE06 can hold up moments and open a false gap in a compound that is really a metal, as many with one d electron or a mixed valence are.", "Coordinates of k are in the reciprocal axes of the conventional cell.", "The remaining notes are on the crystal's structure and ground state.", "Without a U, r²SCAN can turn an insulating oxide or halide with moments into a metal.", "r²SCAN can give a metal moments that are too large, or that the real one lacks, and can choose the wrong order."], "caution": "The crystal's structure or ground state is in some doubt; see the notes after the results.", "structure": {"cell": {"a": 6.183, "b": 17.401, "c": 4.611, "beta": 116.25}, "sites": [["Fe", "4g", 0, 0.2092, 0], ["H", "4i", 0.1908, 0, 0.4371], ["C", "4i", 0.3288, 0, 0.6844], ["C", "8j", 0.0893, 0.4297, 0.1618], ["C", "8j", 0.2122, 0.3603, 0.3504], ["O", "8j", 0.201, 0.135, 0.347], ["O", "8j", 0.2384, 0.3004, 0.2065]], "relaxed_in": "r²SCAN", "starting_structure": "a measured one from the Crystallography Open Database"}, "values": {"band_gap_eV": 1.53, "gap_type": "direct", "valence_top_at": "zone-boundary point k = (0, 1, 0.5)", "conduction_bottom_at": "zone-boundary point k = (0, 1, 0.5)", "least_direct_gap_eV": 1.53}, "ground_state": {"method": "r²SCAN", "program": "dft", "energy_above_hull_meV_per_atom": 166, "band_gap_eV": 0.0, "magnetic_order": "ferromagnetic", "kind_of_order_is_decided_in_this_method": false}, "notes_on_the_results": {"notes": ["Both edges belong to the minority spin.", "The structure was relaxed as a metal's, since r²SCAN leaves it no gap.", "The remaining notes are on the crystal's structure and ground state.", "A distortion to a lower symmetry strains the crystal by up to 0.2% and shifts atoms by up to 0.05 Å, which is averaged out in the structure that is given."]}, "run_times": {"this_property": ["HSE06 single point with band energies (22 atoms, 90 k-points, bands at 10 k-points, spin-polarised): 2.6 min on 16 vCPUs (AMD EPYC)."]}}